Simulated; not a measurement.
{"series": "Core levels after adsorption of compounds of Al on amorphous Al₂O₃ with 7.2 OH per nm²", "what_changes": "the ligands", "about": "These values are gathered from the members' own records, and the series may have further members that aren't given here. A pair of members is compared in the methods that have both. The methods disagree on it if two put it in opposite orders, each by more than any stated margin, and it's otherwise too close to tell if one is within that margin. Signs are counted likewise. A percentage is null where the mean size is within the margin. Agreement between methods doesn't show that they're right.", "quantities": [{"quantity": "Al 2p3/2 binding energy from the clean face's vacuum level, in eV", "methods_and_checks": ["Plane-wave PAW DFT in VASP 6.6.1, as the difference of total energies with and without a core hole, corrected on a surface for the hole's periodic images. Each functional takes the same structure, which r²SCAN+rVV10 in our DFT code relaxed, mostly from a learned potential's proposal. Each element's binding energies are tied to one measured line, so the functionals' agreement on their size shows little, and it's their changes between members that test them. The runs have a frozen core, and on our test molecules r²SCAN's 2p shifts of Al, Si, P and S were on average 6 to 7% larger than all-electron PySCF's, by up to 0.6 eV, and some metals' were off by as large a share or more. A small shift whose initial- and final-state parts nearly cancel can be off by a larger one. A member with unlike atoms of an element gives the sort that its note names. Unless the quantity names an element, that atom can be of another element from one member to the next, as the one that binds comes first. Outside metals each face has its own zero, its vacuum level, so a change of binding energy between faces includes that of their potentials, and spectra wouldn't show it as it stands. Members can differ in their site and coverage, and their own records have the known errors."], "members": [{"member": "AlCl3", "note": "2p3/2 of Al in AlCl3, bonded to 3 Cl, and to O of the surface; its sort is unchecked against measurements", "r²SCAN": 80.04, "HSE06": 79.99, "PBEsol": 79.75}, {"member": "AlMeCl2", "note": "2p3/2 of Al in AlMeCl2, bonded to C and 2 Cl, and to O of the surface; its sort is unchecked against measurements", "r²SCAN": 79.55, "HSE06": 79.51, "PBEsol": 79.35}, {"member": "AlHMe2", "note": "2p3/2 of Al in AlHMe2, bonded to H and 2 C, and to O of the surface; its sort is unchecked against measurements", "r²SCAN": 77.69, "HSE06": 77.62, "PBEsol": 77.57}, {"member": "AlMe2Cl", "note": "2p3/2 of Al in AlMe2Cl, bonded to 2 C and Cl, and to O of the surface; its sort is unchecked against measurements", "r²SCAN": 78.47, "HSE06": 78.41, "PBEsol": 78.32}, {"member": "AlMe3", "note": "2p3/2 of Al in AlMe3, bonded to 3 C, and to O of the surface; its sort is unchecked against measurements", "r²SCAN": 77.0, "HSE06": 76.92, "PBEsol": 76.91}, {"member": "AlMe2(OiPr)", "note": "2p3/2 of Al in AlMe2(OiPr), bonded to O and 2 C, and to O of the surface; its sort is unchecked against measurements", "r²SCAN": 78.61, "HSE06": 78.58, "PBEsol": 78.44}, {"member": "AlEt3", "note": "2p3/2 of Al in AlEt3, bonded to 3 C, and to O of the surface; its sort is unchecked against measurements", "r²SCAN": 76.87, "HSE06": 76.8, "PBEsol": 76.77}, {"member": "Al(NMe2)3", "note": "2p3/2 of Al in Al(NMe2)3, bonded to 3 N, and to O of the surface; its sort is unchecked against measurements", "r²SCAN": 78.87, "HSE06": 78.85, "PBEsol": 78.66}], "agreement": {"margin": 0.1, "all methods": {"on_each_member's_sign": {"agree": 8, "disagree": 0}, "on_each_pair's_order": {"agree": 28, "disagree": 0}}, "HSE06 against r²SCAN": {"on_each_member's_sign": {"agree": 8, "disagree": 0}, "on_each_pair's_order": {"agree": 28, "disagree": 0}, "mean_difference": -0.0525, "mean_absolute_difference_as_percent_of_the_mean_size": 0.1, "mean_absolute_difference_in_changes_between_members_as_percent_of_their_mean_size": 1.9}, "PBEsol against r²SCAN": {"on_each_member's_sign": {"agree": 8, "disagree": 0}, "on_each_pair's_order": {"agree": 28, "disagree": 0}, "mean_difference": -0.166, "mean_absolute_difference_as_percent_of_the_mean_size": 0.2, "mean_absolute_difference_in_changes_between_members_as_percent_of_their_mean_size": 5.7}}}, {"quantity": "shift of the named atom's line from the free molecule's, in eV", "methods_and_checks": ["Plane-wave PAW DFT in VASP 6.6.1, as the difference of total energies with and without a core hole, corrected on a surface for the hole's periodic images. Each functional takes the same structure, which r²SCAN+rVV10 in our DFT code relaxed, mostly from a learned potential's proposal. Each element's binding energies are tied to one measured line, so the functionals' agreement on their size shows little, and it's their changes between members that test them. The runs have a frozen core, and on our test molecules r²SCAN's 2p shifts of Al, Si, P and S were on average 6 to 7% larger than all-electron PySCF's, by up to 0.6 eV, and some metals' were off by as large a share or more. A small shift whose initial- and final-state parts nearly cancel can be off by a larger one. A member with unlike atoms of an element gives the sort that its note names. Unless the quantity names an element, that atom can be of another element from one member to the next, as the one that binds comes first. Outside metals each face has its own zero, its vacuum level, so a change of binding energy between faces includes that of their potentials, and spectra wouldn't show it as it stands. Members can differ in their site and coverage, and their own records have the known errors."], "members": [{"member": "AlCl3", "note": "2p3/2 of Al in AlCl3, bonded to 3 Cl, and to O of the surface; counted from free AlCl3's Al bonded to 3 Cl; its sort is unchecked against measurements", "r²SCAN": -2.6, "HSE06": -2.64, "PBEsol": -2.66}, {"member": "AlMeCl2", "note": "2p3/2 of Al in AlMeCl2, bonded to C and 2 Cl, and to O of the surface; counted from free AlMeCl2's Al bonded to C and 2 Cl; its sort is unchecked against measurements", "r²SCAN": -1.99, "HSE06": -2.03, "PBEsol": -2.04}, {"member": "AlHMe2", "note": "2p3/2 of Al in AlHMe2, bonded to H and 2 C, and to O of the surface; counted from free AlHMe2's Al bonded to H and 2 C; its sort is unchecked against measurements", "r²SCAN": -2.12, "HSE06": -2.13, "PBEsol": -2.21}, {"member": "AlMe2Cl", "note": "2p3/2 of Al in AlMe2Cl, bonded to 2 C and Cl, and to O of the surface; counted from free AlMe2Cl's Al bonded to 2 C and Cl; its sort is unchecked against measurements", "r²SCAN": -1.99, "HSE06": -2.02, "PBEsol": -2.05}, {"member": "AlMe3", "note": "2p3/2 of Al in AlMe3, bonded to 3 C, and to O of the surface; counted from free AlMe3's Al bonded to 3 C; its sort is unchecked against measurements", "r²SCAN": -2.34, "HSE06": -2.38, "PBEsol": -2.41}, {"member": "AlMe2(OiPr)", "note": "2p3/2 of Al in AlMe2(OiPr), bonded to O and 2 C, and to O of the surface; counted from free AlMe2(OiPr)'s Al bonded to O and 2 C; its sort is unchecked against measurements", "r²SCAN": -0.83, "HSE06": -0.85, "PBEsol": -0.93}, {"member": "AlEt3", "note": "2p3/2 of Al in AlEt3, bonded to 3 C, and to O of the surface; counted from free AlEt3's Al bonded to 3 C; its sort is unchecked against measurements", "r²SCAN": -2.03, "HSE06": -2.07, "PBEsol": -2.11}, {"member": "Al(NMe2)3", "note": "2p3/2 of Al in Al(NMe2)3, bonded to 3 N, and to O of the surface; counted from free Al(NMe2)3's Al bonded to 3 N; its sort is unchecked against measurements", "r²SCAN": 0.19, "HSE06": 0.17, "PBEsol": 0.1}], "agreement": {"margin": 0.1, "all methods": {"on_each_member's_sign": {"agree": 7, "disagree": 0, "too_close_to_tell": 1}, "on_each_pair's_order": {"agree": 23, "disagree": 0, "too_close_to_tell": 5}}, "HSE06 against r²SCAN": {"on_each_member's_sign": {"agree": 8, "disagree": 0}, "on_each_pair's_order": {"agree": 23, "disagree": 0, "too_close_to_tell": 5}, "mean_difference": -0.03, "mean_absolute_difference_as_percent_of_the_mean_size": 1.7, "mean_absolute_difference_in_changes_between_members_as_percent_of_their_mean_size": 1.4}, "PBEsol against r²SCAN": {"on_each_member's_sign": {"agree": 7, "disagree": 0, "too_close_to_tell": 1}, "on_each_pair's_order": {"agree": 24, "disagree": 0, "too_close_to_tell": 4}, "mean_difference": -0.075, "mean_absolute_difference_as_percent_of_the_mean_size": 4.3, "mean_absolute_difference_in_changes_between_members_as_percent_of_their_mean_size": 2.2}}}, {"quantity": "Cl 2p3/2 binding energy from the clean face's vacuum level, in eV", "methods_and_checks": ["Plane-wave PAW DFT in VASP 6.6.1, as the difference of total energies with and without a core hole, corrected on a surface for the hole's periodic images. Each functional takes the same structure, which r²SCAN+rVV10 in our DFT code relaxed, mostly from a learned potential's proposal. Each element's binding energies are tied to one measured line, so the functionals' agreement on their size shows little, and it's their changes between members that test them. The runs have a frozen core, and on our test molecules r²SCAN's 2p shifts of Al, Si, P and S were on average 6 to 7% larger than all-electron PySCF's, by up to 0.6 eV, and some metals' were off by as large a share or more. A small shift whose initial- and final-state parts nearly cancel can be off by a larger one. A member with unlike atoms of an element gives the sort that its note names. Unless the quantity names an element, that atom can be of another element from one member to the next, as the one that binds comes first. Outside metals each face has its own zero, its vacuum level, so a change of binding energy between faces includes that of their potentials, and spectra wouldn't show it as it stands. Members can differ in their site and coverage, and their own records have the known errors."], "members": [{"member": "AlCl3", "note": "2p3/2 of Cl in AlCl3, bonded to Al; its sort is unchecked against measurements", "r²SCAN": 204.25, "HSE06": 204.23, "PBEsol": 204.22}, {"member": "AlMeCl2", "note": "2p3/2 of Cl in AlMeCl2, bonded to Al; its sort is unchecked against measurements", "r²SCAN": 204.37, "HSE06": 204.34, "PBEsol": 204.36}, {"member": "AlMe2Cl", "note": "2p3/2 of Cl in AlMe2Cl, bonded to Al; its sort is unchecked against measurements", "r²SCAN": 203.98, "HSE06": 203.93, "PBEsol": 203.95}], "agreement": {"margin": 0.1, "all methods": {"on_each_member's_sign": {"agree": 3, "disagree": 0}, "on_each_pair's_order": {"agree": 3, "disagree": 0}}, "HSE06 against r²SCAN": {"on_each_member's_sign": {"agree": 3, "disagree": 0}, "on_each_pair's_order": {"agree": 3, "disagree": 0}, "mean_difference": -0.0333, "mean_absolute_difference_as_percent_of_the_mean_size": 0.0, "mean_absolute_difference_in_changes_between_members_as_percent_of_their_mean_size": 7.7}, "PBEsol against r²SCAN": {"on_each_member's_sign": {"agree": 3, "disagree": 0}, "on_each_pair's_order": {"agree": 3, "disagree": 0}, "mean_difference": -0.0233, "mean_absolute_difference_as_percent_of_the_mean_size": 0.0, "mean_absolute_difference_in_changes_between_members_as_percent_of_their_mean_size": 5.1}}}, {"quantity": "shift from the substrate's own line, of a surface atom that the species has changed, in eV", "methods_and_checks": ["Plane-wave PAW DFT in VASP 6.6.1, as the difference of total energies with and without a core hole, corrected on a surface for the hole's periodic images. Each functional takes the same structure, which r²SCAN+rVV10 in our DFT code relaxed, mostly from a learned potential's proposal. Each element's binding energies are tied to one measured line, so the functionals' agreement on their size shows little, and it's their changes between members that test them. The runs have a frozen core, and on our test molecules r²SCAN's 2p shifts of Al, Si, P and S were on average 6 to 7% larger than all-electron PySCF's, by up to 0.6 eV, and some metals' were off by as large a share or more. A small shift whose initial- and final-state parts nearly cancel can be off by a larger one. A member with unlike atoms of an element gives the sort that its note names. Unless the quantity names an element, that atom can be of another element from one member to the next, as the one that binds comes first. Outside metals each face has its own zero, its vacuum level, so a change of binding energy between faces includes that of their potentials, and spectra wouldn't show it as it stands. Members can differ in their site and coverage, and their own records have the known errors."], "members": [{"member": "AlCl3", "note": "1s of surface O bonded to H and Al, and to Al of the species; its sort is unchecked against measurements", "r²SCAN": 2.37, "HSE06": 2.37, "PBEsol": 2.25}, {"member": "AlMeCl2", "note": "1s of surface O bonded to H and Al, and to Al of the species; its sort is unchecked against measurements", "r²SCAN": 2.15, "HSE06": 2.14, "PBEsol": 2.06}, {"member": "AlHMe2", "note": "1s of surface O bonded to H and Al, and to Al of the species; its sort is unchecked against measurements", "r²SCAN": 2.04, "HSE06": 2.02, "PBEsol": 1.94}, {"member": "AlMe2Cl", "note": "1s of surface O bonded to H and Al, and to Al of the species; its sort is unchecked against measurements", "r²SCAN": 2.09, "HSE06": 2.08, "PBEsol": 1.98}, {"member": "AlMe3", "note": "1s of surface O bonded to H and Al, and to Al of the species; its sort is unchecked against measurements", "r²SCAN": 1.6, "HSE06": 1.58, "PBEsol": 1.51}, {"member": "AlMe2(OiPr)", "note": "2p3/2 of surface Al bonded to 4 O, and to O of the species; its sort is unchecked against measurements", "r²SCAN": 0.58, "HSE06": 0.61, "PBEsol": 0.55}, {"member": "AlEt3", "note": "1s of surface O bonded to H and Al, and to Al of the species; its sort is unchecked against measurements", "r²SCAN": 1.34, "HSE06": 1.32, "PBEsol": 1.26}, {"member": "Al(NMe2)3", "note": "2p3/2 of surface Al bonded to 4 O, and to N of the species; its sort is unchecked against measurements", "r²SCAN": 0.23, "HSE06": 0.25, "PBEsol": 0.21}], "agreement": {"margin": 0.1, "all methods": {"on_each_member's_sign": {"agree": 8, "disagree": 0}, "on_each_pair's_order": {"agree": 26, "disagree": 0, "too_close_to_tell": 2}}, "HSE06 against r²SCAN": {"on_each_member's_sign": {"agree": 8, "disagree": 0}, "on_each_pair's_order": {"agree": 26, "disagree": 0, "too_close_to_tell": 2}, "mean_difference": -0.00375, "mean_absolute_difference_as_percent_of_the_mean_size": 1.0, "mean_absolute_difference_in_changes_between_members_as_percent_of_their_mean_size": 2.4}, "PBEsol against r²SCAN": {"on_each_member's_sign": {"agree": 8, "disagree": 0}, "on_each_pair's_order": {"agree": 26, "disagree": 0, "too_close_to_tell": 2}, "mean_difference": -0.08, "mean_absolute_difference_as_percent_of_the_mean_size": 5.2, "mean_absolute_difference_in_changes_between_members_as_percent_of_their_mean_size": 4.5}}}, {"quantity": "C 1s binding energy from the clean face's vacuum level, in eV", "methods_and_checks": ["Plane-wave PAW DFT in VASP 6.6.1, as the difference of total energies with and without a core hole, corrected on a surface for the hole's periodic images. Each functional takes the same structure, which r²SCAN+rVV10 in our DFT code relaxed, mostly from a learned potential's proposal. Each element's binding energies are tied to one measured line, so the functionals' agreement on their size shows little, and it's their changes between members that test them. The runs have a frozen core, and on our test molecules r²SCAN's 2p shifts of Al, Si, P and S were on average 6 to 7% larger than all-electron PySCF's, by up to 0.6 eV, and some metals' were off by as large a share or more. A small shift whose initial- and final-state parts nearly cancel can be off by a larger one. A member with unlike atoms of an element gives the sort that its note names. Unless the quantity names an element, that atom can be of another element from one member to the next, as the one that binds comes first. Outside metals each face has its own zero, its vacuum level, so a change of binding energy between faces includes that of their potentials, and spectra wouldn't show it as it stands. Members can differ in their site and coverage, and their own records have the known errors."], "members": [{"member": "AlMeCl2", "note": "1s of C in AlMeCl2, bonded to 3 H and Al; its sort is unchecked against measurements", "r²SCAN": 288.73, "HSE06": 288.78, "PBEsol": 288.81}, {"member": "AlHMe2", "note": "1s of C in AlHMe2, bonded to 3 H and Al; its sort is unchecked against measurements", "r²SCAN": 288.22, "HSE06": 288.25, "PBEsol": 288.27}, {"member": "AlMe2Cl", "note": "1s of C in AlMe2Cl, bonded to 3 H and Al; its sort is unchecked against measurements", "r²SCAN": 288.45, "HSE06": 288.5, "PBEsol": 288.52}, {"member": "AlMe3", "note": "1s of C in AlMe3, bonded to 3 H and Al; its sort is unchecked against measurements", "r²SCAN": 287.87, "HSE06": 287.89, "PBEsol": 287.93}, {"member": "AlMe2(OiPr)", "note": "1s of C in AlMe2(OiPr), bonded to 3 H and Al; its sort is unchecked against measurements", "r²SCAN": 288.14, "HSE06": 288.19, "PBEsol": 288.18}, {"member": "AlEt3", "note": "1s of C in AlEt3, bonded to 2 H, C and Al; the mean of 2 at 287.84 and 1 at 288.11 in r²SCAN; its sort is unchecked against measurements", "r²SCAN": 287.93, "HSE06": 287.97, "PBEsol": 288.03}, {"member": "Al(NMe2)3", "note": "1s of C in Al(NMe2)3, bonded to 3 H and N; its sort is unchecked against measurements", "r²SCAN": 290.69, "HSE06": 290.73, "PBEsol": 290.63}], "agreement": {"margin": 0.1, "all methods": {"on_each_member's_sign": {"agree": 7, "disagree": 0}, "on_each_pair's_order": {"agree": 19, "disagree": 0, "too_close_to_tell": 2}}, "HSE06 against r²SCAN": {"on_each_member's_sign": {"agree": 7, "disagree": 0}, "on_each_pair's_order": {"agree": 19, "disagree": 0, "too_close_to_tell": 2}, "mean_difference": 0.04, "mean_absolute_difference_as_percent_of_the_mean_size": 0.0, "mean_absolute_difference_in_changes_between_members_as_percent_of_their_mean_size": 1.4}, "PBEsol against r²SCAN": {"on_each_member's_sign": {"agree": 7, "disagree": 0}, "on_each_pair's_order": {"agree": 19, "disagree": 0, "too_close_to_tell": 2}, "mean_difference": 0.0486, "mean_absolute_difference_as_percent_of_the_mean_size": 0.0, "mean_absolute_difference_in_changes_between_members_as_percent_of_their_mean_size": 5.6}}}]}